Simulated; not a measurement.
{"formula": "CsLiIrF6", "space_group": "P312", "property": "magnetic ordering temperature, exchange couplings and magnons", "method": {"name": "r²SCAN fit to collinear orders' energies, with a classical Monte Carlo", "program": "The DFT code and UppASD 6.0.2", "known_error": "On insulators in our tests, it came within a quarter of the measured ordering temperature for 8 of 17, and was mostly too high."}, "notes": ["These values belong to the calculated collinear order, which may well not be the real one, and another order would have others.", "The couplings are from the energies of collinear orders, with the relaxed crystal held. 16 runs were made, in cells of up to 36 atoms. The k-meshes have 30 to 75 points. The order's distortion, which is averaged out of the structure, is left out of these runs too. It lowers the calculated order, so the model can understate that order's stability and its ordering temperature.", "The Curie–Weiss temperature is much rougher than an ordering temperature, and can have the wrong sign where couplings compete.", "With the same couplings, quantum spins S would have mean-field and Curie–Weiss temperatures (S + 1)/S times as large as these classical ones.", "The values leave out spin–orbit coupling.", "The remaining notes are on the crystal's structure and ground state.", "The magnetic orders were compared without spin–orbit coupling, which is strong on Ir, and can change which is lowest.", "r²SCAN can choose the wrong magnetic order, or give one to a crystal that really has none."], "caution": "Some of these results are doubtful; see the notes after them.", "values": {"curie_temperature_K": null}, "structure": {"cell": {"a": 5.286, "c": 6.632}, "sites": [["Cs", "1a", 0, 0, 0], ["Li", "1d", "1/3", "2/3", 0.5], ["Ir", "1f", "2/3", "1/3", 0.5], ["F", "6l", 0.3735, 0.0151, 0.6632]], "relaxed_in": "r²SCAN", "starting_structure": "a calculated one from the Alexandria database"}, "ground_state": {"method": "r²SCAN", "program": "dft", "energy_above_hull_meV_per_atom": 38, "magnetic_order": "ferromagnetic", "kind_of_order_is_decided_in_this_method": false}, "notes_on_the_results": {"notes": ["Those differ slightly, which adds to the error of any difference between the runs, and can by itself fail a check.", "The fit is too poor for any of the figures below to be given as a value. Such a misfit comes from couplings of more than two spins, from orbitals that are filled differently in different orders, or from longer couplings than could be fitted.", "They are fitted to E = −Σ J e·e over pairs of unit vectors, so a positive J favours parallel spins. There are 5 couplings, out to 9.2 Å, which take in those of longer bonds. Of the couplings, 4 are too small to tell from none, and taken as none. The fit misses the energies by 4.1 meV per spin, where those energies span 12 meV per spin. The spins are Ir 1.0 μB, by the orders' net moments.", "The chief couplings in meV, each with the first atom's number of such neighbours: Ir–Ir +1.41 (6 at 9.16 Å).", "All of one atom's couplings add up to: Ir +8.47 meV.", "In the model this order is stable against every small turn, so no spiral, canting or other order lies lower.", "In a classical Monte Carlo (UppASD) it orders at 17 K, against 33 K in mean field. In one direction its order has next to no stiffness, since its layers or chains are hardly coupled or since couplings cancel, and a lone layer or chain of such spins never quite orders. So the Monte Carlo's figure is only an estimate: the temperature at which the order spreads across the finite sample that was simulated, or across one of its layers. Whether and where the real crystal orders would depend on its anisotropy and on quantum fluctuations, which are left out. The Curie–Weiss temperature is +33 K for these classical spins.", "Magnons, by UppASD's linear spin-wave theory without anisotropy: their band is 25 meV wide, and the long waves depend too much on distant couplings to be settled.", "The remaining notes are on the crystal's structure and ground state.", "The magnetic order is undecided, since the lowest states are too close to rank with confidence.", "A distortion to a lower symmetry strains the crystal by up to 1.9% and shifts atoms by up to 0.07 Å, which is averaged out in the structure that is given.", "Without a U, the gap in r²SCAN of a compound with moments on an open d shell can be several times too narrow."]}, "run_times": {"this_property": ["r²SCAN single point, 14 runs (spin-polarised): from 15 s (36 atoms, 30 k-points) to 64 s (36 atoms, 45 k-points) on 16 vCPUs, summing to 7.5 min.", "r²SCAN single point, 2 runs (18 atoms, 75 k-points, spin-polarised): 32 to 57 s each on 4 vCPUs (Intel Xeon).", "UppASD, classical Heisenberg Monte Carlo temperature scan with the model's ground state and spin waves (1 spin and 3 couplings per cell, supercells of some thousands of spins): 18 s on 16 vCPUs (Intel Xeon).", "Together these used 2.2 vCPU-hours."]}}